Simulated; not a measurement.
{"formula": "La3AsS6", "space_group": "Cmc2_1", "property": "second-order optical susceptibility", "method": {"name": "r²SCAN perturbation theory to third order, for the electrons at low frequency with the ions held, on the structure from r²SCAN+rVV10", "program": "The DFT code, with our own scripts for the figures over directions", "known_error": "In our tests on 17 crystals with gaps over 1.5 eV in r²SCAN, a main entry was typically 15% from the one measured with infrared light and at worst 3 times it, in NaNO₂, and small entries were far rougher."}, "notes": ["The response has local fields but no excitons, and keeps r²SCAN's own gap, which is about 2.2 eV on its k-mesh, though a mesh can miss the band edges.", "d is half of χ⁽²⁾, in Voigt's notation with x, y and z along a, b and c. Symmetry, and Kleinman's at low frequency, gives the entries that aren't listed, and all change sign in the inverted crystal.", "A powder's d is Kurtz and Perry's root mean square over orientations, which ignores phase matching. The largest d is a size, without its sign.", "The remaining notes are on the crystal's structure and ground state.", "The gap in r²SCAN+rVV10 is typically 20 to 30% too narrow, by our tests."], "values": {"powder_d_pm_per_V": 28.8, "largest_d_with_pump_and_harmonic_polarised_alike_pm_per_V": 66.5, "light_polarised_for_that_d": "along c", "d_pm_per_V": {"d33": -66.5, "d32": -4.98, "d31": 3.38}, "refractive_indices_for_light_polarised": {"along a": 2.459, "along b": 2.468, "along c": 2.498}, "miller_ratio_pm_per_V": 0.213}, "structure": {"cell": {"a": 11.015, "b": 13.647, "c": 7.196}, "sites": [["La", "4a", 0, 0.103, 0], ["La", "8b", 0.1879, 0.3976, 0.0655], ["As", "4a", 0, 0.3217, 0.6349], ["S", "4a", 0, 0.2792, 0.2089], ["S", "4a", 0, 0.4722, 0.7977], ["S", "8b", 0.1586, 0.2445, 0.7728], ["S", "8b", 0.1621, 0.0202, 0.2825]], "relaxed_in": "r²SCAN+rVV10", "starting_structure": "a calculated one from the Alexandria database"}, "ground_state": {"method": "r²SCAN+rVV10", "program": "dft", "energy_above_hull_meV_per_atom": 69, "magnetic_order": "none"}, "notes_on_the_results": {"notes": ["Miller's ratio is the powder's d over the cube of the mean linear susceptibility. The run bounds its own numerical error at 0.21 pm/V in an entry of d."]}, "run_times": {"this_property": ["r²SCAN DFPT Raman tensors and χ⁽²⁾ with their ground state (20 atoms, 36 k-points, further k-points of its own for the field's response): 4.0 min on 16 vCPUs (Intel Xeon)."]}}